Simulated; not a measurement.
{"formula": "SrCaRh2N2", "space_group": "P-4m2", "property": "orbital make-up of the electronic states", "method": {"name": "r²SCAN, with Löwdin's projections of the states", "program": "our DFT code", "known_error": "In our tests on 61 crystals, our DFT code and VASP agreed within 0.05 eV on a centre and 1 point on a share nine times in ten, but another choice of orbitals often changes a share by 10 to 60% of itself, and typically moves a centre by 0.1 eV, or by 0.3 for an early metal's d and 0.7 for a metal's p."}, "notes": ["Our DFT code projects the states on free atoms' orbitals, made orthogonal by Löwdin's method, and our own script averages over energy, so counts and shares are approximate.", "A shell's centre is the mean energy of the middle 80% of its filled states, over all its element's atoms, and its marks are the means around their 10% and 90% points. Its count includes its share of the bonds, so a formally empty shell has one too.", "What a shell has below the lowest energy that is counted, as in the 2s bands of N, O and F, is left out, so its count can be short.", "Energies are from the Fermi level, and states are counted down to −12 eV. A shell may have gaps between its marks, so its centre is a mean and needn't be a level. Weight in a distant band can pull a mark far out, and the centre too.", "Densities of states are of both spins, and are converged to about 5%, except beside narrow peaks and in dips. Those at the Fermi level are averaged over about 0.1 eV, so beside a steep edge they take in its tail.", "The rest of the states lies in shells that aren't named, such as most elements' outer s, or in no orbital, as between the atoms. Most metals' empty p shells aren't projected on, so their neighbours' counts and shares take in part of that weight.", "The empty d shells of Sr and Ca are projected on for the shares, and not for the counts.", "The d shells of Sr and Ca are wide enough to take in part of the neighbours' states, so their weight at the Fermi level can be too high."], "structure": {"cell": {"a": 3.749, "c": 7.366}, "sites": [["Sr", "1a", 0, 0, 0], ["Ca", "1d", 0, 0, 0.5], ["Rh", "2f", 0.5, 0.5, 0.2711], ["N", "2g", 0, 0.5, 0.2678]], "relaxed_in": "r²SCAN", "starting_structure": "a calculated one from the Open Quantum Materials Database"}, "values": {"filled_shells": {"Rh 4d": {"electrons_per_atom": 8.0, "centre_eV": -2.42, "lower_mark_eV": -5.4, "upper_mark_eV": -0.8}, "N 2p": {"electrons_per_atom": 4.2, "centre_eV": -4.27, "lower_mark_eV": -6.4, "upper_mark_eV": -1.4}}, "states_at_the_fermi_level_per_eV_per_atom": 0.39, "mean_states_per_eV_per_atom_in_ranges_from_the_fermi_level": {"−1.5 to 0 eV": 0.59, "−0.3 to 0 eV": 0.44, "0 to 0.3 eV": 0.36, "0 to 1.5 eV": 0.35}, "shares_at_the_fermi_level_percent": {"Rh 4d": 52, "N 2p": 24, "Sr 4d": 8, "Ca 3d": 7, "the rest": 9}, "states_at_the_fermi_level_per_eV_per_atom_of_its_element": {"Sr 4d": 0.19, "Ca 3d": 0.16, "Rh 4d": 0.6, "N 2p": 0.28}}, "ground_state": {"method": "r²SCAN", "program": "our DFT code", "energy_above_hull_meV_per_atom": 0, "magnetic_order": "none"}, "notes_on_the_results": {"notes": ["Within 1.5 eV of the Fermi level the density of states, per eV and atom and averaged over about 0.1 eV, is highest (1.05) at the lower end of that range. Within 1.5 eV of the Fermi level it is lowest (0.31) at +0.80 eV."]}, "run_times": {"this_property": ["Our DFT code, r²SCAN single point with density of states, 2 runs (6 atoms, 500 k-points, 2,916-point k-mesh for the density of states): 48 to 55 s each on 4 vCPUs (AMD EPYC).", "Of these, the runs added for the analysis of the shells (methods run: r²SCAN) used 3.7 vCPU-minutes.", "Of these, the runs added for the analysis of the Fermi level (methods run: r²SCAN) used 3.2 vCPU-minutes.", "A calculation may also rest on runs that weren't added for it."]}}